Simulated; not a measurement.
{"formula": "Cs3LaY2Se6", "space_group": "C2/m", "property": "relaxed structure and formation energy", "method": {"name": "r²SCAN+rVV10", "program": "dft"}, "notes": ["A learned potential took the relaxation's first steps, and DFT finished it. No distortion of lower symmetry was looked for, except any that an order of spins or orbitals brings, so the crystal may be unstable against one.", "The hull is built from a list of measured and predicted phases of these elements, in the same method. Most of those were relaxed by a learned potential and then loosely by DFT, which in a few left the potential's cell as it was.", "In our tests the cohesive energies of 22 transition metals missed by 0.4 eV per atom on average, and a compound carries its elements' errors in proportion.", "A label such as Cs1 counts that element's sites, in the structure's order.", "The formation energy is relative to bcc Cs, double hcp La, hcp Y (ferromagnetic in r²SCAN+rVV10, unlike the real metal; the moments lower that metal by about 40 meV per Y atom) and trigonal Se.", "Our list of phases has no other structure of this formula, so none was compared.", "The gap in r²SCAN+rVV10 is typically 20 to 30% too narrow, by our tests."], "structure": {"cell": {"a": 7.439, "b": 12.883, "c": 8.681, "beta": 106.61}, "sites": [["Cs", "2a", 0, 0, 0], ["Cs", "4g", 0, 0.3361, 0], ["La", "2d", 0, 0.5, 0.5], ["Y", "4h", 0, 0.1669, 0.5], ["Se", "4i", 0.2175, 0, 0.6881], ["Se", "8j", 0.2358, 0.3274, 0.6894]], "relaxed_in": "r²SCAN+rVV10", "before_relaxation": {"source": "a calculated one from the Alexandria database", "space_group": "C2/m", "cell": {"a": 7.526, "b": 13.035, "c": 8.75, "beta": 106.67}, "sites": [["Cs", "2a", 0, 0, 0], ["Cs", "4g", 0, 0.3353, 0], ["La", "2d", 0, 0.5, 0.5], ["Y", "4h", 0, 0.1668, 0.5], ["Se", "4i", 0.2179, 0, 0.6869], ["Se", "8j", 0.2348, 0.3278, 0.6877]]}}, "values": {"formation_energy_eV_per_atom": -2.056, "energy_above_hull_meV_per_atom": 5, "cohesive_energy_eV_per_atom": 4.68, "band_gap_eV": 2.26, "gap_is_direct": false, "least_direct_gap_eV": 2.57, "density_g_per_cm3": 4.95, "volume_Å3_per_atom": 33.22, "magnetic_order": "none", "dimensions_of_bonding": 3, "is_polar": false, "nearest_neighbours_Å": {"Y–Se": 2.9, "La–Se": 3.01, "Cs–Se": 3.53}, "neighbours": {"Cs1": "6 Se (2 at 3.53 and 4 at 3.61 Å)", "Cs2": "6 Se (2 at 3.54, 2 at 3.60 and 2 at 3.61 Å)", "La": "6 Se at 3.01 Å [LaSe₆ octahedron, angles 85 to 95°]", "Y": "6 Se at 2.90 Å [YSe₆ octahedron, angles 84 to 93°]", "Se1": "2 Y at 2.90 Å, 1 La at 3.01 Å and 3 Cs (1 at 3.53 and 2 at 3.60 Å)", "Se2": "2 Y at 2.90 Å, 1 La at 3.01 Å and 3 Cs (1 at 3.54 and 2 at 3.61 Å)"}, "lowest_mixture_of_other_formulas": [{"formula": "CsYSe2", "space_group": "R-3m", "share_of_atoms": 0.667, "formation_energy_eV_per_atom": -2.045, "structure_is_by_analogy": true}, {"formula": "CsLaSe2", "space_group": "R-3m", "share_of_atoms": 0.333, "formation_energy_eV_per_atom": -2.095, "structure_is_by_analogy": true}], "energy_above_that_mixture_meV_per_atom": 5}, "notes_on_the_results": {"notes": ["Through its 6 Se, La shares edges with 6 Y. Through its 6 Se, Y shares edges with 3 La and 3 Y. That count leaves out Cs.", "No moments survive from a start with parallel spins.", "The band gap is indirect, from Γ to the zone-boundary point k = (0, 1, 0). The least direct gap lies at a point near k = (0.5, 0.39, −0.5). Here k is in the reciprocal axes of the conventional cell."], "on_the_method": {"known_error": "On compounds with a large volume per atom in our tests, it missed measured formation enthalpies by 0.06 eV per atom and volumes by 1.7% on average. Its competing phases and elements may have used any of our builds. Put on one zero, their energies agreed within 0.13 meV per atom in nine of ten, but about one magnetic run in fifty ended in another state."}}, "run_times": {"relaxation_and_ground_state": ["The learned potential PET-MAD, first guess at the structure, which DFT may not use (12 atoms): 10 s on 4 vCPUs (AMD EPYC).", "r²SCAN+rVV10 single point (12 atoms, 3×3×3 k-mesh, spin-polarised): 20 s on 4 vCPUs (AMD EPYC).", "r²SCAN+rVV10 single point (12 atoms, 100 k-points): 5 s on 16 vCPUs (AMD EPYC).", "r²SCAN+rVV10 relaxation (12 atoms, 3×3×3 k-mesh, 5 steps): 6 s on 16 vCPUs (AMD EPYC).", "r²SCAN+rVV10 single point with band energies, 3 runs (12 atoms, 3×3×3 k-mesh): from 9 s (bands at 36 k-points) to 18 s (bands at 51 k-points) on 16 vCPUs, summing to 37 s.", "Together these used 15 vCPU-minutes."]}}